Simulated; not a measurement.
{"step": "Ni(Cp)* → Ni* + (Cp)*", "abbreviations": {"Cp": "cyclopentadienyl, C5H5"}, "face": "δ-Ni₂Si(100)", "about": "Part of a network of reactions for the thermal atomic layer deposition of Ni2Si on itself. The slab was cut from the crystal at rev-vdW-DF2's lattice (a = 5.016, b = 3.715, c = 7.040 Å), and is 6.9 Å thick, with its lowest 44% of atoms held and Ni outermost. In rev-vdW-DF2 it had the lowest surface energy, by only 1 to 3%, of 57 endings of 9 low-index faces that aren't polar, each in its smallest cell, at chemical potentials midway between those of the film's equilibria with its two neighbouring solids. In rev-vdW-DF2's tests of this slab with Cl, CO and an adatom, a finer k-mesh than the energies' moved an energy of adsorption by up to 0.007 eV (0.5%), a wider cell (where the site was the same) by 0.009 eV (0.7%), and more held layers by 0.07 eV (5.0%), where the percentages are of those energies' mean size. The film is taken to be this form of the crystal, though it may grow in another, or be amorphous.", "method": "Plane-wave PAW DFT in our DFT code. rev-vdW-DF2 made the structures and vibrations, from starts that learned potentials proposed, and r²SCAN+rVV10, optB88-vdW and RPBE are single points on those structures. optB88-vdW is close kin to rev-vdW-DF2, so their agreement shows little, and RPBE has no dispersion, so it binds large fragments too weakly. A star marks what is adsorbed. Each fragment is alone in its cell on a clean face, where a film that grows is crowded and rough. Energies are electronic, with no zero-point energy unless they say so. The slab is Ni48Si24, with its lowest 32 atoms held, in a cell of 1.05 nm² by 22.5 Å, with a dipole correction. Its k-mesh is 2×2 shifted for structures and 3×3 for energies, which are extrapolated from a Gaussian smearing of 0.2 eV. Each energy had a search for lower electronic states. rev-vdW-DF2's also tested for a magnet, and the other methods have spin only where it found one. Wavenumbers are with the slab held still, so by the reduced mass the stretch of a bond to one of its atoms is too low, by up to about half where that atom is much the lighter. Reactants and products are each at their lowest found, and apart, from runs that aren't among those timed here. Atoms count as bonded within 1.22 times the sum of their covalent radii plus 0.1 Å, and hollows of different stacking aren't told apart.", "search": "The learned potential PET-MAD began 32 scans, and refined the lowest, which it also tried at 24 other places. Another learned potential climbed from 32 copies of the lowest tops. DFT tried 3 of the lowest paths, and a lower one may exist. Moves between sites and conformers are taken to be faster than the step. One calculator jumped between all these structures, which is the likely cause of any warning on its trajectory's energy.", "known_errors": ["Against 15 barriers of small molecules on Ru, Rh, Ir and NiAl, derived from measurements (three are those of functionals that match molecular beams, one of them RPBE), the mean absolute error was 0.41 eV (46% of the mean size) in rev-vdW-DF2, 0.50 (55%) in r²SCAN+rVV10, 0.35 (39%) in optB88-vdW and 0.16 (18%) in RPBE. On average rev-vdW-DF2 put the 7 from the gas 0.56 eV (77%) too low, the 5 splittings on the surface 0.29 eV (31%) too low and the 3 recombinations 0.28 eV (22%) too high. In rev-vdW-DF2, 29 differences between them of over 0.2 eV (0.87 on average) were 58% off, and 86% had the right sign. So rev-vdW-DF2 missed our pass mark (0.2 eV and 25%, with differences under 50% off and 85% right in sign). RPBE met it. Trends between faces are barely tested. No measured case had a halogen, a precursor or a large ligand, or was on Mo or a silicide.", "In all 26 whole reactions that were checked against tabulated enthalpies (of metal halides, carbonyls and RuO₄), all four methods put the way from the gaseous precursor to the film too far uphill, by a mean 1.6 to 1.9 eV a molecule (47% to 57% of the mean size). Their spread doesn't show this error, and how it's shared among the steps is unknown.", "A random 162 steps were searched again on PET-MAD alone, about three times as hard and from another seed. In rev-vdW-DF2 its top was over 0.1 eV lower (about 14% of a typical barrier) in 24, and that much higher in 11. Only 10 of the lower ones were converged saddles that lead to the products, and those were at most 0.5 eV lower.", "As a test of the program alone, VASP made r²SCAN+rVV10 single points on the same structures for 1099 steps of smaller fragments without spin. Its barriers differed from our DFT code's by a mean 0.004 eV (0.6% of their mean size), and by at most 0.03."], "outcome": "The top is a saddle that was converged on DFT's forces, with a negative curvature along its mode. DFT relaxations from its two sides gave the structures before and after it. Those could stop at 0.05 eV/Å, so either may be a shelf and no true minimum.", "top_above_the_reactants_eV": {"rev-vdW-DF2": 0.6, "r²SCAN+rVV10": 0.65, "optB88-vdW": 0.58, "RPBE": 0.54, "range": "0.11 eV, 19% of their mean size (0.07 eV without RPBE)"}, "reaction_energy_eV": {"rev-vdW-DF2": 0.34, "r²SCAN+rVV10": 0.47, "optB88-vdW": 0.32, "RPBE": 0.31, "range": "0.16 eV, 44% of their mean size (0.15 eV without RPBE)", "signs": "agree"}, "rates": {"about": "By transition-state theory, at kT/h over the highest in free energy of the top and the two sides, with no tunnelling, diffusion or count of equivalent paths. Where two fragments meet, a constant is per site, and is to be multiplied by both coverages. The adsorbate's atoms vibrate harmonically on a rigid slab, with imaginary modes and those under 50 cm⁻¹ raised to that, which understates the entropy of what is loosely bound.", "°C": [200, 300, 400], "forward": {"rev-vdW-DF2_zero_point_change_to_the_top_eV": 0.0, "rev-vdW-DF2_prefactor_over_the_top_at_300_°C_per_s": "9.9e+12", "log10_rate_constant_per_s": {"rev-vdW-DF2": [6.6, 7.8, 8.6], "r²SCAN+rVV10": [6.0, 7.3, 8.2], "optB88-vdW": [6.8, 7.9, 8.7], "RPBE": [7.2, 8.2, 9.0], "range": [1.2, 0.9, 0.8], "range_without_RPBE": [0.8, 0.6, 0.5]}}, "backward": {"rev-vdW-DF2_zero_point_change_to_the_top_eV": 0.02, "rev-vdW-DF2_prefactor_over_the_top_at_300_°C_per_s": "4.6e+12", "log10_rate_constant_per_s": {"rev-vdW-DF2": [9.7, 10.2, 10.6], "r²SCAN+rVV10": [10.5, 10.9, 11.1], "optB88-vdW": [9.6, 10.1, 10.5], "RPBE": [9.9, 10.4, 10.7], "range": [0.9, 0.8, 0.6], "range_without_RPBE": [0.9, 0.8, 0.6]}}}, "in_rev-vdW-DF2": {"apart": {"Ni(Cp)*": "Ni to 4 Ni and 2 Si; C to 1 Ni (×3)", "Ni*": "Ni to 4 Ni and 3 Si", "(Cp)*": "C to 1 Ni (×5)"}, "along_the_path": {"before": {"eV_against_the_top_on_the_structures_mesh": -0.58, "parting_Ni1–C6_Å": 1.99, "bonded": "Ni to 4 Ni and 2 Si; C to 1 Ni (×4)"}, "top": {"eV_against_the_top_on_the_structures_mesh": 0.0, "parting_Ni1–C6_Å": 2.86, "bonded": "Ni to 4 Ni and 2 Si; C to 1 Ni (×4)"}, "after": {"eV_against_the_top_on_the_structures_mesh": -0.04, "parting_Ni1–C6_Å": 3.37, "bonded": "Ni to 4 Ni and 3 Si; C to 1 Ni (×4)"}}, "at_the_top": {"bonds_to_the_slab_Å": {"Ni1–Si(s)": [2.26, 2.27], "Ni1–Ni(s)": [2.38, 2.6, 2.62, 2.63], "C4–Ni(s)": [2.1], "C6–Ni(s)": [2.21], "C8–Ni(s)": [2.14], "C10–Ni(s)": [2.14]}, "own_bonds_Å": {"C2–C4": 1.43, "C4–C6": 1.44, "C6–C8": 1.47, "C2–C10": 1.43, "C8–C10": 1.44}, "bader_charge_e": -0.36, "bader_charges_e": {"Ni1": -0.08, "C2": -0.04, "C4": -0.12, "C6": -0.14, "C8": -0.13, "C10": -0.12}, "work_function_eV": {"clean": 4.95, "with_it": 4.36}, "d_band_centre_of_the_bonded_atoms_when_clean_eV": -1.58, "largest_move_of_a_slab_atom_Å": 0.41, "wavenumbers_cm-1": "13 68 80 105 182 186 206 227 317 558 570 715 721 750 766 794 823 836 942 976 1024 1036 1051 1234 1276 1306 1363 1384 3076 3087 3093 3103 3125", "structure_Å": "Ni1 0.00 0.00 0.34; C2 3.12 3.21 2.06; H3 3.92 3.95 2.15; C4 3.31 1.80 2.05; H5 4.23 1.30 2.35; C6 2.02 1.19 1.98; H7 1.80 0.19 2.36; C8 1.01 2.26 1.97; H9 0.01 2.12 2.36; C10 1.73 3.51 2.03; H11 1.30 4.47 2.30; Ni(s) -0.39 -0.40 -1.98; Ni(s) 1.30 1.40 -1.43; Si(s) -0.91 1.83 -0.65; Si(s) 1.86 -0.80 -0.67; Ni(s) -2.44 0.11 -0.64; Ni(s) 0.22 -2.42 -0.64; Ni(s) 3.21 0.97 0.13; Ni(s) 0.78 3.31 0.12"}}, "doubts": ["Some of these results are doubtful; see the notes after them."], "notes_on_the_results": {"doubts": ["On a rigid slab the saddle has no imaginary mode, so its lowest one is left out of the rates."]}, "run_times": ["a search for a fragment's poses with the learned potential PET-MAD (83 atoms): 595 s on 16 vCPUs (AMD EPYC).", "a search for a step's saddles with the learned potential PET-MAD (83 atoms): 1,045 s on 16 vCPUs (Intel Xeon).", "rev-vdW-DF2 search for a saddle and its ends in our DFT code, with the learned potential PET-MAD choosing the steps, 2 runs (83 atoms): 667 to 860 s each on 16 vCPUs (AMD EPYC, Intel Xeon).", "rev-vdW-DF2 relaxation of a slab in our DFT code (72 atoms): 23 s on 16 vCPUs (AMD EPYC).", "rev-vdW-DF2 single point on a slab in our DFT code, with a search for lower electronic states, 3 runs (72 to 83 atoms): 21 to 200 s each on 16 vCPUs (AMD EPYC).", "r²SCAN+rVV10 single point on a slab in our DFT code, with a search for lower electronic states, 2 runs (72 to 83 atoms): 89 to 282 s each on 16 vCPUs (AMD EPYC, Intel Xeon).", "optB88-vdW single point on a slab in our DFT code, with a search for lower electronic states, 2 runs (72 to 83 atoms): 32 to 51 s each on 16 vCPUs (AMD EPYC).", "RPBE single point on a slab in our DFT code, with a search for lower electronic states, 2 runs (72 to 83 atoms): 26 to 71 s each on 16 vCPUs (AMD EPYC, Intel Xeon).", "searches for saddles and their ends with a learned potential, and not DFT (83 atoms): 20 s on one shared H100.", "rev-vdW-DF2 force constants of an adsorbate by finite differences in our DFT code, 2 runs (83 atoms): 357 to 515 s each on 16 vCPUs (AMD EPYC)."]}